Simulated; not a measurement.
{"formula": "Na5Co3F12", "space_group": "P-62m", "property": "band gap", "method": {"name": "HSE06, without phonons or spin–orbit coupling", "program": "dft", "known_error": "In our tests HSE06 and r²SCAN disagreed on which magnets are half-metals, as on Co₂MnSi and Co₂FeSi, and we have no test of one spin's gap against measurement."}, "notes": ["HSE06 exaggerates a metal's splitting of the spins, and can make a half-metal of one that really has no such gap, or no moments.", "The calculation keeps the crystal's symmetry, so it could miss a gap that needs orbitals or charges to order, or atoms to pair.", "The remaining notes are on the crystal's structure and ground state.", "r²SCAN+U can choose the wrong magnetic order, or give one to a crystal that really has none."], "caution": "The crystal's structure or ground state is in some doubt; see the notes after the results.", "structure": {"cell": {"a": 9.308, "c": 3.173}, "sites": [["Na", "2c", "1/3", "2/3", 0], ["Na", "3f", 0.2887, 0, 0], ["Co", "3g", 0.6659, 0, 0.5], ["F", "3f", 0.5326, 0, 0], ["F", "3f", 0.8048, 0, 0], ["F", "6k", 0.2051, 0.4453, 0.5]], "relaxed_in": "r²SCAN+U (U = 2.3 eV on Co)", "starting_structure": "a calculated one from the Alexandria database"}, "values": {"band_gap_eV": 0.0, "gap_of_one_spin_eV": 7.08, "sizes_of_the_largest_moments_within_atomic_spheres_μB": {"Co": 2.84}}, "ground_state": {"method": "r²SCAN+U", "program": "dft", "energy_above_hull_meV_per_atom": 16, "band_gap_eV": 0.0, "magnetic_order": "ferromagnetic", "kind_of_order_is_decided_in_this_method": false}, "notes_on_the_results": {"notes": ["It is a half-metal in HSE06: the majority spin has a gap of 7.08 eV, with the Fermi level about 2.1 eV above the gap's lower edge.", "In r²SCAN+U it is a half-metal too.", "The remaining notes are on the crystal's structure and ground state.", "The magnetic order is undecided, since the lowest states are too close to rank with confidence.", "The crystal comes out as a metal with its U, which suits insulators: a U favours moments, and an order of charges or orbitals that would open a gap can be missed."]}, "run_times": {"this_property": ["HSE06 single point with band energies, 2 runs (20 atoms, 81 k-points, bands at 5 k-points, spin-polarised): 95 s to 2.0 min each on 16 vCPUs.", "PBEsol+U single point, 2 runs (20 atoms, 20 k-points, spin-polarised): 9 to 12 s each on 4 vCPUs (Intel Xeon).", "PBEsol+U search for the lowest filling of the orbitals (20 atoms, 20 k-points, spin-polarised, light settings): 15 min on 4 vCPUs (Intel Xeon 6975P-C).", "Together these used 2.0 vCPU-hours."]}}